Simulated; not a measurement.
{"step": "CH3OH* → CH3O* + H*", "covered_by": "C2H5*, 6 in the cell, or 5.9 a nm²", "face": "Ru(0001)", "about": "Part of a network of reactions for the thermal atomic layer deposition of Ru on itself. The slab was cut from the crystal at rev-vdW-DF2's lattice (a = 2.711, c = 4.276 Å), and is 6.4 Å thick, with its lowest 50% of atoms held. In rev-vdW-DF2's tests of this slab with Cl, CO and an adatom, a finer k-mesh than the energies' moved an energy of adsorption by up to 0.01 eV (0.5%), a wider cell (where the site was the same) by 0.01 eV (0.6%), and more held layers by 0.07 eV (3.3%), where the percentages are of those energies' mean size.", "method": "Plane-wave PAW DFT in our DFT code. rev-vdW-DF2 made the structures and vibrations, from starts that learned potentials proposed, and r²SCAN+rVV10, optB88-vdW and RPBE are single points on those structures. optB88-vdW is close kin to rev-vdW-DF2, so their agreement shows little. RPBE has no dispersion, so it binds large fragments too weakly, to the slab and to each other. A star marks what is adsorbed. Energies are electronic, with no zero-point energy unless they say so. PET-MAD ran with D3 dispersion. The slab is Ru64, with its lowest 32 atoms held, in a cell of 1.02 nm² by 25 Å, with a dipole correction. Its k-mesh is 2×2 shifted for structures and 3×3 shifted for energies, which are extrapolated from a Gaussian smearing of 0.2 eV. Each energy had a search for lower electronic states. rev-vdW-DF2's also tested for a magnet, and the other methods have spin only where it found one. In a bond or a structure the slab's atoms are marked (s) and the layer's (l), and z is from the slab's highest atom under the layer alone. Atoms count as bonded within 1.22 times the sum of their covalent radii plus 0.1 Å, and hollows of different stacking aren't told apart. Wavenumbers are with the slab held still, so by the reduced mass the stretch of a bond to one of its atoms is too low, by up to about half where that atom is much the lighter. The layer is held still too, so the stretch of a heavy atom's bond to one of its light atoms can be several times too low. The layer's copies are spectators, and whatever the equation names is added to them. Every structure has that same count, which stay whole on the slab but are arranged anew, and its energy is taken against the layer alone, as its own search arranged it, which needn't be the lowest way. What is added can squeeze the spectators into the rest of a small cell, which can cost more than on a wide face at this coverage. Only a metal atom that is added, bare or in a complex, may bond to spectators, and not if one of its ligands is their like. Any other bond to one counts as another species, and so as another step. Whether such a layer would form, or last at a process's temperature, isn't tested here. Each reactant and product is at its lowest found, in a cell of its own with the whole layer.", "the_layer_alone_in_rev-vdW-DF2": {"copies_by_their_bonds": {"C to 3 Ru; H to 1 Ru": 2, "C to 1 Ru": 2, "C to 3 Ru; H to 1 Ru (×2)": 1, "C to 2 Ru; H to 1 Ru": 1}}, "search": "The learned potential PET-MAD began 18 scans and 40 guesses with the bonds half made, tried tops in 64 further arrangements of the spectators, and refined the lowest. DFT tried 3 of its lowest paths, and a lower one may exist. Moves between sites, of the spectators too, are taken to be faster than the step.", "known_errors": ["Against 15 barriers of small molecules on Ru, Rh, Ir and NiAl, derived from measurements (three are those of functionals that match molecular beams, one of them RPBE), the mean absolute error was 0.41 eV (46% of the mean size) in rev-vdW-DF2, 0.50 (55%) in r²SCAN+rVV10, 0.35 (39%) in optB88-vdW and 0.16 (18%) in RPBE. On average rev-vdW-DF2 put the 7 from the gas 0.56 eV (77%) too low, the 5 splittings on the surface 0.29 eV (31%) too low and the 3 recombinations 0.28 eV (22%) too high. In rev-vdW-DF2, 29 differences between them of over 0.2 eV (0.87 on average) were 58% off, and 86% had the right sign. So rev-vdW-DF2 missed our pass mark (0.2 eV and 25%, with differences under 50% off and 85% right in sign). RPBE met it. Trends between faces are barely tested. No measured case had a halogen, a precursor or a large ligand, or was on Mo or a silicide.", "That check is of clean faces. Among spectators only two values were checked, water's binding among O on Ru and CO's barrier to burning among O on Rh (with 0.44 of a layer, against the measured 0.5), and the mean absolute error was 0.18 eV (20% of the mean size) in rev-vdW-DF2, 0.33 (37%) in r²SCAN+rVV10, 0.18 (21%) in optB88-vdW and 0.27 (30%) in RPBE. These are too few for a pass.", "A lower arrangement may exist. A fragment that is no step's reactant has seldom had such a start.", "Of 161 random states and tops on covered faces, a search twice as long from another seed found one lower by over 0.1 eV for 29 (18%), by 1.12 eV at most, and only a higher one for 25. It found one for 1 of the 2 that had none.", "In 14 random cases with no spin in the narrower cells, VASP's r²SCAN+rVV10 gave the saddles' heights over their two ends within 0.008 eV of this program's on average (1.0% of their mean size), and 0.04 eV at worst."], "outcome": "The top is a saddle that was converged on DFT's forces, with a negative curvature along its mode. DFT relaxations from its two sides gave the structures before and after it. Those could stop at 0.05 eV/Å, so either may be a shelf and no true minimum.", "top_above_the_reactants_eV": {"covered": {"rev-vdW-DF2": 0.84, "r²SCAN+rVV10": 0.84, "optB88-vdW": 0.87, "RPBE": 1.43, "range": "0.59 eV, 59% of their mean size (0.03 eV without RPBE)"}, "clean": {"rev-vdW-DF2": 0.74, "r²SCAN+rVV10": 0.8, "optB88-vdW": 0.78, "RPBE": 0.84}}, "top_above_the_free_molecule_eV": {"covered": {"rev-vdW-DF2": 0.52, "r²SCAN+rVV10": 0.45, "optB88-vdW": 0.48, "RPBE": 1.62, "range": "1.17 eV, 152% of their mean size (0.07 eV without RPBE)", "signs": "agree"}, "clean": {"rev-vdW-DF2": -0.02, "r²SCAN+rVV10": -0.11, "optB88-vdW": 0.0, "RPBE": 0.72}}, "top_above_the_products_eV": {"covered": {"rev-vdW-DF2": 1.14, "r²SCAN+rVV10": 1.27, "optB88-vdW": 1.19, "RPBE": 1.04, "range": "0.23 eV, 20% of their mean size (0.13 eV without RPBE)"}, "clean": {"rev-vdW-DF2": 1.43, "r²SCAN+rVV10": 1.57, "optB88-vdW": 1.43, "RPBE": 1.3}}, "reaction_energy_eV": {"covered": {"rev-vdW-DF2": -0.29, "r²SCAN+rVV10": -0.43, "optB88-vdW": -0.32, "RPBE": 0.39, "range": "0.82 eV, 229% of their mean size (0.14 eV without RPBE)", "signs": "differ, but only by RPBE's"}, "clean": {"rev-vdW-DF2": -0.69, "r²SCAN+rVV10": -0.77, "optB88-vdW": -0.65, "RPBE": -0.46}}, "rise_of_the_top_from_the_clean_face_eV": {"rev-vdW-DF2": 0.54, "r²SCAN+rVV10": 0.56, "optB88-vdW": 0.48, "RPBE": 0.9, "range": "0.42 eV, 68% of their mean size (0.08 eV without RPBE)", "signs": "agree"}, "rates": {"about": "By transition-state theory, at kT/h over the highest in free energy of the top and the two sides, with no tunnelling, diffusion or count of equivalent paths. Where two fragments meet, a constant is per site, and is to be multiplied by both coverages. The adsorbate's atoms vibrate harmonically on a rigid slab, with imaginary modes and those under 50 cm⁻¹ raised to that, which understates the entropy of what is loosely bound. They leave out the layer's own vibrations and the entropy of its arrangements.", "°C": [200, 300, 400], "forward": {"rev-vdW-DF2_zero_point_change_to_the_top_eV": -0.2, "rev-vdW-DF2_prefactor_over_the_top_at_300_°C_per_s": "2.0e+11", "log10_rate_constant_per_s": {"rev-vdW-DF2": [4.5, 5.7, 6.6], "r²SCAN+rVV10": [4.5, 5.7, 6.6], "optB88-vdW": [4.2, 5.5, 6.4], "RPBE": [-1.7, 0.6, 2.2], "range": [6.2, 5.1, 4.4], "range_without_RPBE": [0.3, 0.2, 0.2]}}, "backward": {"rev-vdW-DF2_zero_point_change_to_the_top_eV": -0.1, "rev-vdW-DF2_prefactor_over_the_top_at_300_°C_per_s": "2.8e+13", "log10_rate_constant_per_s": {"rev-vdW-DF2": [2.3, 4.4, 5.8], "r²SCAN+rVV10": [0.9, 3.2, 4.8], "optB88-vdW": [1.8, 3.9, 5.4], "RPBE": [3.4, 5.2, 6.5], "range": [2.5, 2.0, 1.7], "range_without_RPBE": [1.4, 1.2, 1.0]}}, "from_the_gas": {"about": "Of an ideal gas that is trapped at every collision, and then either leaves or takes this step, on 15 sites a nm². It assumes a free way to where the path begins, which may be a ready hole in the layer, so the real chance may be orders of magnitude lower.", "collisions_per_site_and_s_at_10_Pa": [14000.0, 13000.0, 12000.0], "log10_chance_per_collision_if_the_way_in_is_free": {"rev-vdW-DF2": [-8.0, -7.2, -6.6], "r²SCAN+rVV10": [-7.2, -6.5, -6.0], "optB88-vdW": [-7.5, -6.8, -6.3], "RPBE": [-19.7, -16.9, -14.8], "range": [12.5, 10.4, 8.8], "range_without_RPBE": [0.8, 0.7, 0.6]}}}, "in_rev-vdW-DF2": {"apart": {"CH3OH*": "it lies clear of the slab", "CH3O*": "O to 3 Ru", "H*": "H to 3 Ru"}, "along_the_path": {"before": {"eV_against_the_top_on_the_structures_mesh": -0.53, "parting_O5–H6_Å": 0.99, "bonded": "no bond to the slab"}, "top": {"eV_against_the_top_on_the_structures_mesh": 0.0, "parting_O5–H6_Å": 1.42, "bonded": "O to 1 Ru; H to 1 Ru"}, "after": {"eV_against_the_top_on_the_structures_mesh": -0.68, "parting_O5–H6_Å": 2.48, "bonded": "O to 1 Ru; H to 3 Ru"}}, "at_the_top": {"bonds_to_the_slab_Å": {"O5–Ru(s)": [2.18], "H6–Ru(s)": [1.91]}, "own_bonds_Å": {"C1–H2": 1.11, "C1–H3": 1.11, "C1–H4": 1.1, "C1–O5": 1.41}, "bader_charge_e": -0.4, "bader_charges_e": {"C1": 0.52, "H2": -0.01, "H3": -0.01, "H4": -0.0, "O5": -1.01, "H6": 0.12}, "work_function_eV": {"the_layer_alone": 3.65, "with_it": 3.74}, "wavenumbers_cm-1": "1114i 125 153 187 208 228 295 518 996 1029 1119 1120 1402 1426 1432 2865 2915 2934", "to_the_nearest_spectators_Å": ["H3–H(l) 2.07", "H3–H(l) 2.08", "H4–H(l) 2.11"], "structure_Å": "C1 0.00 0.00 3.20; H2 -0.80 -0.01 3.97; H3 0.19 1.05 2.92; H4 0.92 -0.39 3.67; O5 -0.38 -0.81 2.12; H6 -1.37 -0.24 1.28; Ru(s) 0.11 -0.81 -0.01; Ru(s) -2.68 -0.84 0.02; H(l) -1.23 2.12 1.84; H(l) 1.51 2.31 1.92; H(l) 2.47 0.54 2.59"}}, "notes": ["CH3OH* is bound differently on the clean face (O to 1 Ru), so the two faces' values are of unlike states.", "In RPBE the reactant lies above the free molecule at this structure, so barriers and rates from that state mean little there."], "run_times": ["a search for a fragment's layers with the learned potential PET-MAD (141 atoms): 2,943 s on 16 vCPUs (AMD EPYC).", "anneals by molecular dynamics, and relaxations with a learned potential, and not DFT (106 atoms): 96 s on one shared H100.", "relaxations with a learned potential, and not DFT (106 atoms): 2 s on one shared H100.", "rev-vdW-DF2 relaxation of a slab in our DFT code, 4 runs (106 atoms): 75 to 113 s each on 16 vCPUs (AMD EPYC).", "rev-vdW-DF2 single point on a slab in our DFT code, with a search for lower electronic states, 3 runs (106 to 112 atoms): 28 to 447 s each on 16 vCPUs (AMD EPYC, Intel Xeon).", "a search for a fragment's poses with the learned potential PET-MAD (70 atoms): 134 s on 16 vCPUs (AMD EPYC).", "a search for a step's saddles with the learned potential PET-MAD, 2 runs (70 to 112 atoms): 313 to 1,882 s each on 16 vCPUs (AMD EPYC, Intel Xeon).", "a search for a fragment's poses among spectators with the learned potential PET-MAD (112 atoms): 671 s on 16 vCPUs (Intel Xeon).", "rev-vdW-DF2 search for a saddle and its ends in our DFT code, with the learned potential PET-MAD choosing the steps (112 atoms): 1,522 s on 16 vCPUs (Intel Xeon).", "r²SCAN+rVV10 single point on a slab in our DFT code, with a search for lower electronic states, 2 runs (106 to 112 atoms): 165 to 183 s each on 16 vCPUs (AMD EPYC).", "optB88-vdW single point on a slab in our DFT code, with a search for lower electronic states, 2 runs (106 to 112 atoms): 48 to 52 s each on 16 vCPUs (AMD EPYC).", "RPBE single point on a slab in our DFT code, with a search for lower electronic states, 2 runs (106 to 112 atoms): 40 to 160 s each on 16 vCPUs (AMD EPYC, Intel Xeon).", "rev-vdW-DF2 force constants of an adsorbate by finite differences in our DFT code (112 atoms): 1,936 s on 16 vCPUs (Intel Xeon)."]}